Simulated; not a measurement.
{"formula": "Mn2Pd3Cu", "space_group": "Pmmm", "property": "magnetic moments under pressure", "method": {"name": "r²SCAN, from cells of slightly less and more volume with the shape and atoms relaxed, at 0 K", "program": "dft", "known_error": "In our tests of r²SCAN on three strongly magnetic metals, the net moment's fall with pressure was within 12% of the measured one in two of them, but three times too small in YFe₂, and in 29 crystals whose d ln m/d ln V was 1 or more, another meta-GGA found no magnetic order in half, and typically differed by a factor of two in the rest."}, "notes": ["r²SCAN can give V, Cr or Mn moments that are too large, or that the real metal lacks, and may then make it far too soft. In one test, on ten metals in which a third or more of the atoms were of those elements and had at least 1 μB, three bulk moduli were 24 to 43% below the measured ones, and the rest within 18%.", "The remaining notes are on the crystal's structure and ground state.", "r²SCAN can give a metal moments that are too large, or that the real one lacks, and can choose the wrong order.", "r²SCAN's large moments on Mn made several metals' volumes over 5% too large in our tests."], "caution": "The crystal's structure or ground state is in some doubt; see the notes after the results.", "values": {"log_moment_slope_with_log_volume": 0.37, "hydrostatic_bulk_modulus_GPa": 149}, "structure": {"cell": {"a": 2.851, "b": 3.531, "c": 8.494}, "sites": [["Mn", "2q", 0, 0, 0.1742], ["Pd", "1f", 0.5, 0.5, 0], ["Pd", "2t", 0.5, 0.5, 0.3376], ["Cu", "1c", 0, 0, 0.5]], "relaxed_in": "r²SCAN", "starting_structure": "a calculated one from the Alexandria database"}, "ground_state": {"method": "r²SCAN", "program": "dft", "energy_above_hull_meV_per_atom": 0, "magnetic_order": "antiferromagnetic"}, "notes_on_the_results": {"notes": ["With 2% less and more volume (steps of 0.02 in ln V), and the shape and atoms relaxed, in the same magnetic order, the pressure changes by +3.14 and −2.83 GPa, which is a bulk modulus of 149 GPa. Each 1% of volume changes a by 0.39%, b by 0.23% and c by 0.37%.", "The integral of the spin density's size, which is 1.50 μB per atom, changes by −0.76% when squeezed and by +0.73% when stretched, so d ln m/d ln V is 0.37.", "The remaining notes are on the crystal's structure and ground state.", "The crystal's relaxation began in space group P4/mmm with 6 atoms in the primitive cell, and didn't keep that symmetry.", "Against the structure on which the magnetic orders were first compared, the lowest one's relaxation strains the crystal by up to 11.8%."]}, "run_times": {"this_property": ["r²SCAN relaxation in a fixed cell, 8 runs (12 atoms, 480 k-points, spin-polarised): from 18 s (2 steps) to 82 s (4 steps) on 16 vCPUs, summing to 6.3 min."]}}